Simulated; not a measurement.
{"formula": "Ca4PdPt", "space_group": "P4/mmm", "property": "plasma frequency and Fermi velocity", "method": {"name": "r²SCAN", "program": "The DFT code and BoltzTraP2 26.3.1", "known_error": "In our tests on 28 metals, its plasma frequencies missed the measured ones by 13% in the median and were mostly too high, most of all in the magnets Fe and FeSn, at 1.7 and 2.6 times the measured."}, "notes": ["BoltzTraP2 interpolated the bands from 735 irreducible k-points. The sums over the Fermi surface are at 300 K, without spin–orbit coupling. The plasma frequency is Drude's, unscreened. All electrons are taken to have one mean free path λ, which isn't calculated. Correlations that make electrons heavier are left out."], "structure": {"cell": {"a": 4.935, "c": 6.986}, "sites": [["Ca", "4i", 0, 0.5, 0.253], ["Pd", "1a", 0, 0, 0], ["Pt", "1d", 0.5, 0.5, 0.5]], "relaxed_in": "r²SCAN", "starting_structure": "a calculated one from the Alexandria database"}, "values": {"plasma_frequency_eV": 2.78, "rms_fermi_velocity_1e5_m_per_s": 5.59, "resistivity_times_mean_free_path_1e-16_ohm_m2": 36.4, "lowest_plasma_frequency_eV": 2.66, "highest_plasma_frequency_eV": 2.84, "resistivity_times_mean_free_path_along_best_axis_1e-16_ohm_m2": 35.3, "resistivity_times_mean_free_path_along_worst_axis_1e-16_ohm_m2": 39.1}, "ground_state": {"method": "r²SCAN", "program": "dft", "energy_above_hull_meV_per_atom": 46, "magnetic_order": "none"}, "notes_on_the_results": {"notes": ["The plasma frequency is 2.84 eV in the ab plane and 2.66 along c, with a root mean square of 2.78. On their own k-mesh, these sums have 0.27 states per eV and atom at the Fermi level.", "The resistivity times λ is 35.3 × 10⁻¹⁶ Ω m² in the ab plane and 39.1 along c, with a harmonic mean of 36.4."]}, "run_times": {"this_property": ["r²SCAN single point with band energies, 2 runs (6 atoms, 256 k-points): 9 s (bands at 126 k-points) and 14 s (bands at 60 k-points) on 4 vCPUs (AMD EPYC).", "r²SCAN single point with band energies, 5 runs (6 atoms, 256 k-points): from 9 s (bands at 320 k-points) to 12 s (bands at 735 k-points) on 16 vCPUs (AMD EPYC), summing to 48 s.", "BoltzTraP2, band interpolation and Boltzmann transport, 4 runs (6 atoms, 4 bands): from 3 s (60 irreducible k-points) to 6 s (735 irreducible k-points) on 4 vCPUs (AMD EPYC), summing to 16 s.", "Together these used 15 vCPU-minutes."]}}